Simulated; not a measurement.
{"formula": "Ni2AlO4", "space_group": "Fd-3m", "property": "surface energy and work function", "of": {"face": "(1 1 0)", "terminations": ["NiO2, with NiAlO2 at 1.43 Å beneath it as cut", "NiAlO2, with NiO2 at 1.43 Å beneath it as cut"]}, "method": {"name": "r²SCAN on a slab", "program": "dft", "known_error": "In our r²SCAN tests on four faces of Fe and Ni, work functions were 0.25 to 1.0 eV too low, and Fe's mean surface energy matched measurement; other magnets' are untested."}, "notes": ["The slab was started in the crystal's magnetic order, and no other was tried at the face.", "The surface stress is rough: in our test on one face of a metal, it went from 0.8 to 1.9 N/m with the mesh and the thickness.", "The moments are sizes, for each element's outermost atoms, however deep those lie. Each is within a sphere whose radius is about 0.4 of its atom's shortest bond, so a change in that bond at the face changes the value by that alone.", "The cut breaks 17.3 Ni–O (2.00 Å) and 4.3 Al–O (1.80 Å) bonds per nm², for the two new faces together.", "The slab's two sides differ, so its energy and stress are their means, and any pair of numbers is in the order of the terminations.", "The slab's atoms weren't shaken in DFT, so any distortion that orders the orbitals at the face may have been missed. In our tests with a U on six faces whose ions have a choice of orbitals, shaking lowered two surface energies, by 12 and 23%.", "The slab is bare and stoichiometric. A learned potential (PET-OMat) chose its cut and starting positions, from which r²SCAN relaxed it, with its middle held. A reconstruction may have been missed, and no other thickness was tried.", "The remaining notes are on the crystal's structure and ground state.", "Without a U, r²SCAN can turn an insulating oxide or halide with moments into a metal.", "r²SCAN can give a metal moments that are too large, or that the real one lacks, and can choose the wrong order."], "caution": "Some of these results are doubtful; see the notes after them.", "structure": {"origin_choice": 2, "cell": {"a": 8.091}, "sites": [["Ni", "16c", 0, 0, 0], ["Al", "8b", 0.375, 0.375, 0.375], ["O", "32e", 0.2468, 0.2468, 0.2468]], "relaxed_in": "r²SCAN", "starting_structure": "a calculated one from the Materials Project", "slab": {"atoms": 56, "thickness_A": 11.4, "surface_cell": {"a": 5.72, "b": 8.09, "gamma": 90.0}}}, "values": {"mean_surface_energy_J_per_m2": 1.83, "work_function_eV": [5.9, 5.29], "mean_tensile_surface_stress_averaged_over_directions_N_per_m": 0.3, "outer_atoms_move_out_from_slab_middle_A": [{"O": {"least": -0.2, "greatest": -0.09}, "Ni": -0.12}, {"O": 0.1, "Ni": -0.06, "Al": -0.34}], "moment_within_spheres_of_topmost_atoms_μB": [{"Ni": 1.52}, {"Ni": 1.48}], "their_moment_within_spheres_in_the_crystal_μB": [{"Ni": 1.34}, {"Ni": 1.34}]}, "ground_state": {"method": "r²SCAN", "program": "dft", "energy_above_hull_meV_per_atom": 57, "magnetic_order": "ferromagnetic", "kind_of_order_is_decided_in_this_method": false}, "notes_on_the_results": {"notes": ["In r²SCAN+U (U = 2.4 eV on Ni) the crystal is a metal. Here it's relaxed and cut without the U, which our slabs keep only for closed shells, or for magnets with a clear gap. The slab's d or f electrons may still have settled in other orbitals than the crystal's, which isn't checked directly.", "Another cut of this face gives 1.76 J/m².", "The remaining notes are on the crystal's structure and ground state.", "Another structure of this formula, one from the Materials Project in space group Imma, lies 10 meV per atom below the crystal.", "The magnetic order is undecided, since the lowest states are too close to rank with confidence."]}, "run_times": {"this_property": ["The learned potential PET-OMat, first guess at the structure, which DFT may not use (14 atoms): 13 s on 4 vCPUs (AMD EPYC).", "The learned potential PET-OMat, screening and relaxations of candidate slabs, 4 runs: from 74 s (at most 96 atoms, 1 face) to 4.8 min (at most 155 atoms, 2 faces) on 16 vCPUs, summing to 14 min.", "r²SCAN relaxation in a fixed cell (42 atoms, 49 k-points, spin-polarised, cell with vacuum, 7 steps): 6 s on one H100 GPU.", "r²SCAN relaxation in a fixed cell (84 atoms, 25 k-points, spin-polarised, cell with vacuum, 6 steps): 1.8 min on 16 vCPUs (AMD EPYC).", "r²SCAN single point, 2 runs (spin-polarised, cell with vacuum): 1.7 min (42 atoms, 100 k-points) and 2.0 min (84 atoms, 49 k-points) on 16 vCPUs (AMD EPYC).", "r²SCAN single point, 2 runs (spin-polarised): 2.8 min (14 atoms, 1,700 k-points) and 4.6 min (28 atoms, 833 k-points) on 4 vCPUs (AMD EPYC).", "r²SCAN relaxation in a fixed cell, 4 runs (spin-polarised, cell with vacuum): from 76 s (42 atoms, 49 k-points, 6 steps) to 3.3 min (56 atoms, 35 k-points, 8 steps) on 16 vCPUs (AMD EPYC), summing to 10 min.", "r²SCAN single point, 7 runs (spin-polarised): from 36 s (14 atoms, 1,400 k-points) to 3.3 min (84 atoms, 60 k-points, cell with vacuum) on 16 vCPUs (AMD EPYC), summing to 13 min.", "Together these used 12 vCPU-hours and 6 s of an H100.", "These runs were for 6 cuts of its faces together."]}}